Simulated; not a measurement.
{"material": "amorphous Mg₀.₇Al₀.₃O₁.₁₅ on 4H-SiC", "family": "amorphous insulators on GaN and silicon carbide", "design": {"channel": "4H-SiC", "host": "Mg", "guest": "Al", "share": 0.3, "nitrogen": 0}, "what": "one cell of amorphous Mg₀.₇Al₀.₃O₁.₁₅", "formula": "Al18Mg42O69", "method": "Quenched from the melt with the learned potential PET-MAD, which also gave the vibrations, and relaxed with its cell in r²SCAN (our DFT code). The gap with vibrations is from one snapshot, so its difference from the gap at rest is noisy. A gap is at Γ. It passes over one filled level for every 20 anions, and up to as many empty ones that are spread over fewer than ten atoms. The optical permittivity is from r²SCAN in VASP.", "check_against_measurements": {"summary": "Barriers for holes were compared with 18 photoemission values from three groups, mostly of simple oxides on GaN. A change of insulator within one group's values was 0.63 eV off, against 1.03 eV for predicting no change, but among the metal oxides alone it was hardly better than predicting no change. Barriers for electrons failed the same check (1.6 eV off, no better than no change), and oxynitrides, the interface's own dipole and the other properties are unchecked.", "properties": {"barrier for holes": {"bar": "missed, with an error in a change of 0.63 eV, where 0.5 was allowed and predicting no change gives 1.03", "least_change_taken_as_resolved": "0.65 eV"}}, "failed": {"barrier for electrons": "an error in a change of 1.63 eV, against a bar of 0.50 and 1.60 for predicting no change"}}, "known_limit": "Against 12 measured cases on GaN and SiC, ten of this method's conduction edges were within about 0.8 eV, as often high as low. MgO's was about 3 eV too low, and that of an oxide of Al and Ti 1.5 eV too high. So a change in the barrier for electrons between insulators was no better than predicting none.", "caveats": ["By our own rule, a cell is partly crystallised if its cations' strongest Bragg peak is over half a perfect crystal's. Glassy ones have 0.15 to 0.4 of it, and some lie between.", "The hybrid's gaps of these glasses can miss those of real films by about 2 eV either way. Silica's is 9.9 eV against a measured 8.9 (Afanas'ev and Stesmans, 2000), and MgO's barriers on GaN are 2.3 eV for holes and 0.1 for electrons, against a measured 1.2 and 2.8 (Supardan and colleagues, 2019)."], "quench_ps": 14.4, "partly_crystallised": false, "density_g_cm3": 2.821, "optical_permittivity_zz": 2.731, "gap_ev": {"r2scan": 3.712, "hse06": 4.715, "dielectric_dependent_pbe0": 6.568, "dielectric_dependent_pbe0_with_vibrations": 6.352}, "cations": {"Al": {"anions_around": 4.167, "median_bond_angstrom": 1.779}, "Mg": {"anions_around": 4.429, "median_bond_angstrom": 2.013}}, "largest_force_left_ev_angstrom": 0.027, "structure_from_learned_potential": {"lattice_angstrom": [[11.576, 0.0, 0.0], [0.0, 11.576, 0.0], [0.0, 0.0, 11.576]], "sites_fractional": [["O", 0.3186, 0.3318, 0.5735], ["O", 0.2582, 0.6759, 0.7938], ["O", 0.233, 0.1739, 0.2302], ["Mg", 0.9603, 0.9329, 0.2445], ["O", 0.5523, 0.3713, 0.3213], ["Mg", 0.3816, 0.0618, 0.746], ["O", 0.7147, 0.3174, 0.7192], ["O", 0.9088, 0.3324, 0.3034], ["Mg", 0.4993, 0.9685, 0.0047], ["O", 0.2888, 0.2802, 0.9978], ["O", 0.3846, 0.5231, 0.455], ["O", 0.0809, 0.231, 0.518], ["O", 0.3926, 0.8977, 0.7102], ["O", 0.6172, 0.5551, 0.8626], ["Mg", 0.1688, 0.6733, 0.6447], ["O", 0.1568, 0.6131, 0.2926], ["O", 0.6763, 0.1453, 0.2862], ["Mg", 0.0018, 0.5271, 0.0228], ["O", 0.1012, 0.8257, 0.8536], ["Mg", 0.9241, 0.2551, 0.583], ["Mg", 0.6521, 0.1032, 0.601], ["Mg", 0.6395, 0.8105, 0.5018], ["O", 0.4504, 0.8596, 0.4765], ["Mg", 0.3474, 0.8109, 0.852], ["Mg", 0.5935, 0.6921, 0.9668], ["Al", 0.0807, 0.4544, 0.7579], ["Mg", 0.2389, 0.3295, 0.1648], ["Mg", 0.0905, 0.8823, 0.0159], ["Al", 0.6948, 0.3581, 0.5768], ["O", 0.6609, 0.0233, 0.0098], ["O", 0.8149, 0.8066, 0.5125], ["Al", 0.5329, 0.366, 0.1707], ["Al", 0.2231, 0.4114, 0.9586], ["Al", 0.1415, 0.0705, 0.1675], ["O", 0.6184, 0.2368, 0.9139], ["Mg", 0.4534, 0.235, 0.9848], ["O", 0.1206, 0.4128, 0.0678], ["Mg", 0.8625, 0.0308, 0.7377], ["Mg", 0.6682, 0.1584, 0.1149], ["Al", 0.3354, 0.8972, 0.5656], ["O", 0.8066, 0.5869, 0.7041], ["O", 0.4371, 0.594, 0.6606], ["O", 0.966, 0.3627, 0.7204], ["Mg", 0.6168, 0.5918, 0.6945], ["O", 0.2518, 0.7685, 0.5267], ["Al", 0.1548, 0.6894, 0.913], ["Mg", 0.5587, 0.2744, 0.7584], ["O", 0.8281, 0.9923, 0.3253], ["Mg", 0.294, 0.5175, 0.3193], ["Al", 0.6935, 0.1032, 0.8864], ["Al", 0.0521, 0.4989, 0.3035], ["Mg", 0.4148, 0.6829, 0.5166], ["O", 0.3101, 0.539, 0.9672], ["O", 0.8455, 0.4325, 0.9548], ["Mg", 0.5671, 0.8797, 0.7543], ["Mg", 0.9503, 0.7267, 0.4633], ["Mg", 0.0883, 0.2276, 0.3448], ["O", 0.1577, 0.3901, 0.3376], ["Al", 0.3057, 0.3009, 0.7249], ["Al", 0.8435, 0.4538, 0.3755], ["O", 0.9306, 0.9251, 0.0708], ["O", 0.5847, 0.8992, 0.2673], ["O", 0.6809, 0.41, 0.1281], ["O", 0.6418, 0.2414, 0.5024], ["Mg", 0.9232, 0.5132, 0.6049], ["Mg", 0.5763, 0.5241, 0.3937], ["O", 0.3704, 0.445, 0.1914], ["O", 0.0664, 0.5588, 0.8657], ["O", 0.5067, 0.215, 0.1442], ["Mg", 0.8465, 0.3098, 0.8304], ["Mg", 0.6968, 0.5839, 0.1625], ["Al", 0.2998, 0.8591, 0.14], ["Mg", 0.8343, 0.8332, 0.9706], ["O", 0.0247, 0.9927, 0.6845], ["O", 0.4043, 0.0829, 0.9108], ["O", 0.9616, 0.5465, 0.4258], ["Mg", 0.1378, 0.0993, 0.6239], ["Mg", 0.3969, 0.1123, 0.2288], ["O", 0.0206, 0.7981, 0.3294], ["O", 0.2774, 0.0355, 0.555], ["Al", 0.5774, 0.2306, 0.3681], ["O", 0.4312, 0.3855, 0.7518], ["Mg", 0.8064, 0.752, 0.6717], ["O", 0.5109, 0.8257, 0.9071], ["O", 0.0603, 0.6971, 0.0382], ["Mg", 0.238, 0.1356, 0.9265], ["Mg", 0.375, 0.5482, 0.8077], ["O", 0.8295, 0.3936, 0.5189], ["O", 0.5487, 0.6909, 0.3988], ["Mg", 0.1927, 0.7709, 0.358], ["O", 0.1088, 0.0764, 0.017], ["Mg", 0.3828, 0.1656, 0.5229], ["O", 0.4521, 0.1498, 0.3787], ["O", 0.8458, 0.1369, 0.8708], ["Al", 0.4202, 0.5261, 0.0705], ["O", 0.0195, 0.0995, 0.2549], ["O", 0.7324, 0.5386, 0.325], ["Mg", 0.856, 0.1611, 0.2722], ["Mg", 0.8347, 0.9735, 0.4935], ["O", 0.2099, 0.3916, 0.8054], ["O", 0.66, 0.9819, 0.4844], ["O", 0.6342, 0.759, 0.6639], ["O", 0.9515, 0.5324, 0.1901], ["O", 0.3892, 0.9776, 0.1309], ["O", 0.7606, 0.6863, 0.0098], ["O", 0.2652, 0.7986, 0.0035], ["O", 0.1111, 0.5094, 0.6187], ["Mg", 0.7924, 0.576, 0.8734], ["Al", 0.0119, 0.8526, 0.7379], ["O", 0.3428, 0.7825, 0.2672], ["Mg", 0.0299, 0.691, 0.1978], ["Al", 0.4306, 0.456, 0.5875], ["O", 0.834, 0.1992, 0.1082], ["Al", 0.6741, 0.9974, 0.3336], ["O", 0.6659, 0.025, 0.7585], ["O", 0.5302, 0.6222, 0.1073], ["O", 0.161, 0.9178, 0.181], ["Mg", 0.9289, 0.0926, 0.0189], ["O", 0.5879, 0.465, 0.564], ["O", 0.0113, 0.7403, 0.6319], ["Mg", 0.1666, 0.3827, 0.514], ["O", 0.8657, 0.858, 0.7973], ["Mg", 0.8483, 0.3676, 0.1295], ["Al", 0.481, 0.8121, 0.3304], ["O", 0.2415, 0.1662, 0.7537], ["O", 0.8357, 0.112, 0.592], ["Mg", 0.648, 0.4112, 0.9587], ["O", 0.4826, 0.1615, 0.6605], ["O", 0.4919, 0.4024, 0.019]]}, "structure_after_r2scan": {"lattice_angstrom": [[11.417, -0.165, -0.125], [-0.165, 11.422, -0.368], [-0.125, -0.368, 11.8]], "sites_fractional": [["O", 0.3184, 0.3108, 0.5776], ["O", 0.2605, 0.6667, 0.7954], ["O", 0.2408, 0.1779, 0.2207], ["Mg", 0.9654, 0.9371, 0.24], ["O", 0.5608, 0.3595, 0.3195], ["Mg", 0.3907, 0.0611, 0.7441], ["O", 0.7112, 0.3189, 0.7154], ["O", 0.8874, 0.3454, 0.3094], ["Mg", 0.4976, 0.9656, 0.994], ["O", 0.2889, 0.2777, 0.9934], ["O", 0.3293, 0.5031, 0.4874], ["O", 0.0882, 0.227, 0.5124], ["O", 0.3913, 0.8943, 0.7042], ["O", 0.6022, 0.5576, 0.8641], ["Mg", 0.1715, 0.6647, 0.6475], ["O", 0.1647, 0.6104, 0.292], ["O", 0.6682, 0.121, 0.2775], ["Mg", 0.9976, 0.5239, 0.0169], ["O", 0.1072, 0.824, 0.8525], ["Mg", 0.9345, 0.2658, 0.5815], ["Mg", 0.6627, 0.1139, 0.6061], ["Mg", 0.6423, 0.8255, 0.4999], ["O", 0.4586, 0.8332, 0.4791], ["Mg", 0.3404, 0.8157, 0.8456], ["Mg", 0.5863, 0.6983, 0.9724], ["Al", 0.0796, 0.4481, 0.7582], ["Mg", 0.2322, 0.3359, 0.1621], ["Mg", 0.0755, 0.879, 0.0122], ["Al", 0.6976, 0.3631, 0.579], ["O", 0.6703, 0.0139, 0.9953], ["O", 0.82, 0.8167, 0.5167], ["Al", 0.5347, 0.3673, 0.1718], ["Al", 0.2228, 0.4066, 0.9556], ["Al", 0.1395, 0.0779, 0.154], ["O", 0.6178, 0.2362, 0.9104], ["Mg", 0.4532, 0.2344, 0.9819], ["O", 0.1163, 0.4095, 0.0577], ["Mg", 0.876, 0.0369, 0.7392], ["Mg", 0.6683, 0.1465, 0.1141], ["Al", 0.3402, 0.8878, 0.5607], ["O", 0.7978, 0.5966, 0.7115], ["O", 0.4395, 0.5917, 0.667], ["O", 0.9655, 0.3495, 0.7294], ["Mg", 0.615, 0.5953, 0.6976], ["O", 0.248, 0.7591, 0.5279], ["Al", 0.16, 0.6869, 0.9152], ["Mg", 0.5578, 0.2815, 0.7615], ["O", 0.8382, 0.9953, 0.3315], ["Mg", 0.316, 0.5329, 0.3265], ["Al", 0.695, 0.1042, 0.8804], ["Al", 0.0521, 0.4982, 0.3038], ["Mg", 0.4026, 0.666, 0.526], ["O", 0.3126, 0.5371, 0.9706], ["O", 0.8335, 0.4442, 0.9535], ["Mg", 0.5647, 0.8747, 0.7481], ["Mg", 0.9519, 0.7357, 0.4576], ["Mg", 0.1153, 0.2168, 0.3481], ["O", 0.1514, 0.3847, 0.3295], ["Al", 0.2992, 0.2944, 0.7241], ["Al", 0.8395, 0.4681, 0.3901], ["O", 0.9236, 0.9386, 0.0705], ["O", 0.611, 0.8425, 0.304], ["O", 0.679, 0.4345, 0.1403], ["O", 0.6595, 0.2394, 0.4942], ["Mg", 0.9308, 0.5471, 0.6134], ["Mg", 0.5798, 0.5096, 0.4007], ["O", 0.3777, 0.4457, 0.1946], ["O", 0.0635, 0.5572, 0.8655], ["O", 0.5119, 0.2131, 0.1354], ["Mg", 0.8419, 0.3142, 0.8296], ["Mg", 0.6822, 0.6056, 0.189], ["Al", 0.3016, 0.8623, 0.1356], ["Mg", 0.8026, 0.8689, 0.9688], ["O", 0.0315, 0.9823, 0.6769], ["O", 0.4002, 0.0734, 0.9088], ["O", 0.9684, 0.5594, 0.4241], ["Mg", 0.1408, 0.0918, 0.6119], ["Mg", 0.401, 0.1153, 0.221], ["O", 0.0264, 0.8043, 0.326], ["O", 0.2795, 0.0219, 0.5388], ["Al", 0.5838, 0.2197, 0.3664], ["O", 0.4267, 0.3854, 0.7535], ["Mg", 0.8017, 0.7597, 0.6696], ["O", 0.5097, 0.8216, 0.8947], ["O", 0.0636, 0.6996, 0.0385], ["Mg", 0.2325, 0.1307, 0.9159], ["Mg", 0.3938, 0.5534, 0.8196], ["O", 0.8324, 0.4144, 0.5299], ["O", 0.4715, 0.6325, 0.3678], ["Mg", 0.1946, 0.7708, 0.363], ["O", 0.104, 0.0829, 0.0087], ["Mg", 0.3896, 0.1554, 0.521], ["O", 0.451, 0.1456, 0.3752], ["O", 0.8478, 0.1434, 0.8742], ["Al", 0.4209, 0.5276, 0.0762], ["O", 0.0215, 0.1094, 0.2451], ["O", 0.7303, 0.563, 0.3494], ["Mg", 0.8574, 0.1692, 0.2731], ["Mg", 0.8448, 0.9839, 0.4974], ["O", 0.2044, 0.3813, 0.8061], ["O", 0.666, 0.9922, 0.4837], ["O", 0.6304, 0.7577, 0.6482], ["O", 0.955, 0.5306, 0.1869], ["O", 0.4123, 0.9691, 0.1323], ["O", 0.7538, 0.7114, 0.0015], ["O", 0.2733, 0.794, 0.9994], ["O", 0.1052, 0.5011, 0.6237], ["Mg", 0.7871, 0.5912, 0.8772], ["Al", 0.0134, 0.8487, 0.7402], ["O", 0.3325, 0.7964, 0.2653], ["Mg", 0.0424, 0.6868, 0.1952], ["Al", 0.4205, 0.4466, 0.5986], ["O", 0.828, 0.2082, 0.1136], ["Al", 0.6822, 0.9814, 0.3363], ["O", 0.6664, 0.0219, 0.7526], ["O", 0.5255, 0.6385, 0.1129], ["O", 0.1624, 0.9275, 0.1646], ["Mg", 0.9286, 0.1067, 0.0216], ["O", 0.5779, 0.4571, 0.5616], ["O", 0.0054, 0.7257, 0.6348], ["Mg", 0.1849, 0.3955, 0.5066], ["O", 0.8681, 0.8684, 0.7977], ["Mg", 0.8431, 0.3817, 0.1451], ["Al", 0.4712, 0.7813, 0.3296], ["O", 0.2453, 0.1542, 0.7482], ["O", 0.8474, 0.1205, 0.6032], ["Mg", 0.6527, 0.423, 0.9696], ["O", 0.4918, 0.1572, 0.6577], ["O", 0.4951, 0.4035, 0.0231]]}, "run_times": ["r²SCAN and HSE06 on the channel's crystal in our DFT code (8 atoms): 8 s on 16 vCPUs (Intel Xeon).", "melt, quench and vibrations of the glass with PET-MAD, 6 runs (129 atoms): 3,215 to 3,412 s each on 4 vCPUs (AMD EPYC).", "r²SCAN relaxation of the glass in our DFT code, 6 runs (129 atoms): 93 to 545 s each on 16 vCPUs (AMD EPYC, Intel Xeon).", "levels of the glass in our DFT code, once with HSE06 and twice with dielectric-dependent PBE0, 6 runs (129 atoms): 276 to 616 s each on 16 vCPUs (AMD EPYC, Intel Xeon).", "melt and quench of the insulator on the channel with PET-MAD, 10 runs (296 atoms): 680 to 1,750 s each on 16 vCPUs (AMD EPYC, Intel Xeon).", "r²SCAN relaxation of the stack in our DFT code, 10 runs (392 atoms): 143 to 506 s each on 16 vCPUs (AMD EPYC, Intel Xeon)."]}